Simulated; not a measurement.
{"formula": "AgC4PN4F2", "space_group": "Pbcm", "property": "relaxed structure and formation energy", "method": {"name": "r²SCAN", "program": "dft", "known_error": "On compounds other than oxides and halides in our tests, it missed measured formation enthalpies by 0.06 eV per atom and volumes by 1.6% on average. Its competing phases and elements may have used any of our builds. Put on one zero, their energies agreed within 0.13 meV per atom in nine of ten, but about one magnetic run in fifty ended in another state."}, "notes": ["A learned potential took the relaxation's first steps, and DFT finished it. No distortion of lower symmetry was looked for, except any that an order of spins or orbitals brings, so the crystal may be unstable against one.", "The hull is built from a list of measured and predicted phases of these elements, in the same method. Most of those were relaxed by a learned potential and then loosely by DFT, which in a few left the potential's cell as it was.", "In our tests the cohesive energies of 22 transition metals missed by 0.4 eV per atom on average, and a compound carries its elements' errors in proportion.", "A label such as C1 counts that element's sites, in the structure's order.", "Our list of phases has no other structure of this formula, so none was compared.", "r²SCAN puts Cu's and Ag's filled d levels too high, so such a compound's gap is typically 0.6 to 1.1 eV too narrow, and can close."], "values": {"formation_energy_eV_per_atom": -0.077, "energy_above_hull_meV_per_atom": 572, "cohesive_energy_eV_per_atom": 4.88, "band_gap_eV": 4.06, "gap_is_direct": false, "least_direct_gap_eV": 4.08, "density_g_per_cm3": 2.16, "volume_Å3_per_atom": 18.02, "magnetic_order": "none", "dimensions_of_bonding": 3, "is_polar": false, "nearest_neighbours_Å": {"C–N": 1.15, "P–F": 1.6, "Ag–N": 2.22}, "neighbours": {"Ag": "4 N (1 at 2.22, 1 at 2.23 and 2 at 2.28 Å) [AgN₄ tetrahedron, angles 105 to 121°]", "C1, C2 and C3": "1 N at 1.15 Å and 1 P at 1.85 Å (N–C–P 177 to 180°)", "P": "2 F at 1.60 Å (92° apart) and 4 C at 1.85 Å", "N1, N2 and N3": "1 C at 1.15 Å and 1 Ag at 2.22 to 2.28 Å (C–N–Ag 162 to 176°)", "F": "1 P at 1.60 Å"}, "lowest_mixture_of_other_formulas": [{"formula": "PNF2", "space_group": "Cmc2_1", "share_of_atoms": 0.333, "formation_energy_eV_per_atom": -1.935, "structure_is_from": "the Materials Project"}, {"formula": "C", "share_of_atoms": 0.333}, {"formula": "N2", "space_group": "Pa-3", "share_of_atoms": 0.25, "formation_energy_eV_per_atom": -0.016, "structure_is_from": "the Materials Project"}, {"formula": "Ag", "share_of_atoms": 0.083}], "energy_above_that_mixture_meV_per_atom": 572}, "structure": {"cell": {"a": 5.868, "b": 18.685, "c": 7.889}, "sites": [["Ag", "4d", 0.1156, 0.1462, 0.25], ["C", "4d", 0.3267, 0.9782, 0.25], ["C", "4d", 0.4271, 0.2962, 0.25], ["C", "8e", 0.2452, 0.6396, 0.5862], ["P", "4d", 0.4532, 0.8876, 0.25], ["N", "4d", 0.2466, 0.0344, 0.25], ["N", "4d", 0.351, 0.2393, 0.25], ["N", "8e", 0.1197, 0.6546, 0.0205], ["F", "8e", 0.3717, 0.0891, 0.6042]], "relaxed_in": "r²SCAN", "before_relaxation": {"source": "a calculated one from the Materials Cloud three-dimensional crystals database, as copied in the data set Massive Atomic Diversity", "space_group": "Pbcm", "cell": {"a": 5.907, "b": 17.999, "c": 7.975}, "sites": [["Ag", "4d", 0.0726, 0.1535, 0.25], ["C", "4d", 0.313, 0.9853, 0.25], ["C", "4d", 0.4016, 0.303, 0.25], ["C", "8e", 0.2588, 0.6379, 0.587], ["P", "4d", 0.4572, 0.8945, 0.25], ["N", "4d", 0.222, 0.0424, 0.25], ["N", "4d", 0.3073, 0.2464, 0.25], ["N", "8e", 0.1415, 0.655, 0.0235], ["F", "8e", 0.372, 0.0771, 0.6043]]}}, "notes_on_the_results": {"notes": ["The formation energy is relative to fcc Ag, graphite, black P (measured enthalpies usually start from red P or else from white P, which lies higher), N₂ molecules and F₂ molecules.", "No moments survive from a start with parallel spins.", "The band gap is indirect, from the zone-boundary point k = (0.5, 0, 0) to Γ. The least direct gap lies at the zone-boundary point k = (0.5, 0, 0). Here k is in the reciprocal axes of the conventional cell."]}, "run_times": {"relaxation_and_ground_state": ["The learned potential PET-MAD, first guess at the structure, which DFT may not use (48 atoms): 19 s on 4 vCPUs (AMD EPYC).", "r²SCAN single point, 2 runs (48 atoms): 26 s (12 k-points, spin-polarised) and 50 s (48 k-points) on 4 vCPUs.", "r²SCAN relaxation (48 atoms, 12 k-points, 12 steps): 2.1 min on 4 vCPUs (Intel Xeon Platinum 8488C).", "r²SCAN single point with band energies, 3 runs (48 atoms, 12 k-points): from 20 s (bands at 6 k-points) to 1.7 min (bands at 32 k-points) on 4 vCPUs, summing to 2.6 min.", "Together these used 25 vCPU-minutes."]}}